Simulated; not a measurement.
{"series": "Al(dmap)* → Al* + dmap* (dmap is 1-dimethylamino-2-propoxide, C5H12NO), on the clean faces of conductors", "what_changes": "the face", "about": "These values are gathered from the members' own records, and the series may have further members that aren't given here. A pair of members is compared in the methods that have both. The methods disagree on it if two put it in opposite orders, each by more than any stated margin, and it's otherwise too close to tell if one is within that margin. Signs are counted likewise. A percentage is null where the mean size is within the margin. Agreement between methods doesn't show that they're right.", "quantities": [{"quantity": "the reaction's energy, in eV", "methods_and_checks": ["Plane-wave PAW DFT. rev-vdW-DF2 made the structures and vibrations, from starts that learned potentials proposed, and r²SCAN+rVV10, optB88-vdW and RPBE are single points on those structures. optB88-vdW is close kin to rev-vdW-DF2, so their agreement shows little, and RPBE has no dispersion, so it binds large fragments too weakly. A star marks what is adsorbed. Each fragment is alone in its cell on a clean face, where a film that grows is crowded and rough. Energies are electronic, with no zero-point energy unless they say so. Against 9 binding energies of H, O and small molecules on Ru, Rh and Ir, derived from measurements, the mean absolute error was 0.33 eV (29% of the mean size) in rev-vdW-DF2, 0.49 (43%) in r²SCAN+rVV10, 0.33 (29%) in optB88-vdW and 0.29 (25%) in RPBE. In rev-vdW-DF2, all of them were too strong. RPBE's error is mostly that of NH₃ and two alkanes, which it binds too weakly or not at all. In rev-vdW-DF2, 7 differences between them of over 0.2 eV (0.61 on average) were 25% off, and 100% had the right sign. So rev-vdW-DF2 missed our pass mark (0.2 eV and 25%, with differences under 50% off and 85% right in sign). Trends between faces are barely tested. No measured case had a halogen, a precursor or a large ligand, or was on Mo or a compound. In all 26 whole reactions that were checked against tabulated enthalpies (of metal halides, carbonyls and RuO₄), all four methods put the way from the gaseous precursor to the film too far uphill, by a mean 1.6 to 1.9 eV a molecule (47% to 57% of the mean size). Their spread doesn't show this error, and how it's shared among the steps is unknown."], "members": [{"member": "Cu(111)", "rev-vdW-DF2": 1.74, "r²SCAN+rVV10": 1.59, "optB88-vdW": 1.74, "RPBE": 2.62}, {"member": "Ni(111)", "rev-vdW-DF2": 1.18, "r²SCAN+rVV10": 0.86, "optB88-vdW": 1.18, "RPBE": 2.11}, {"member": "NiAl(100)", "rev-vdW-DF2": -0.33, "r²SCAN+rVV10": -0.33, "optB88-vdW": -0.35, "RPBE": -0.09}, {"member": "NiAl(110)", "rev-vdW-DF2": 1.22, "r²SCAN+rVV10": 1.42, "optB88-vdW": 1.16, "RPBE": 1.87}, {"member": "Ni₂Al₃(10-11)", "rev-vdW-DF2": -0.38, "r²SCAN+rVV10": -0.38, "optB88-vdW": -0.39, "RPBE": -0.24}, {"member": "η₂-CuAl(001)", "rev-vdW-DF2": 0.28, "r²SCAN+rVV10": 0.56, "optB88-vdW": 0.2, "RPBE": 0.45}, {"member": "θ-CuAl₂(001)", "rev-vdW-DF2": -0.23, "r²SCAN+rVV10": -0.33, "optB88-vdW": -0.24, "RPBE": -0.02}, {"member": "θ-CuAl₂(101)", "rev-vdW-DF2": 0.37, "r²SCAN+rVV10": 0.49, "optB88-vdW": 0.34, "RPBE": 0.58}], "agreement": {"margin": 0.05, "all methods but RPBE": {"on_each_member's_sign": {"agree": 8, "disagree": 0}, "on_each_pair's_order": {"agree": 23, "too_close_to_tell": 4}}, "all methods": {"on_each_member's_sign": {"agree": 7, "disagree": 0}, "on_each_pair's_order": {"agree": 23, "disagree": 2, "too_close_to_tell": 3}}, "r²SCAN+rVV10 against rev-vdW-DF2": {"on_each_member's_sign": {"agree": 8, "disagree": 0}, "on_each_pair's_order": {"agree": 23, "too_close_to_tell": 4}, "mean_difference": 0.00375, "mean_absolute_difference_as_percent_of_the_mean_size": 20.4, "mean_absolute_difference_in_changes_between_members_as_percent_of_their_mean_size": 24.6}, "optB88-vdW against rev-vdW-DF2": {"on_each_member's_sign": {"agree": 8, "disagree": 0}, "on_each_pair's_order": {"agree": 26, "disagree": 0, "too_close_to_tell": 2}, "mean_difference": -0.0262, "mean_absolute_difference_as_percent_of_the_mean_size": 3.7, "mean_absolute_difference_in_changes_between_members_as_percent_of_their_mean_size": 3.5}, "RPBE against rev-vdW-DF2": {"on_each_member's_sign": {"agree": 7, "disagree": 0}, "on_each_pair's_order": {"agree": 26, "disagree": 0, "too_close_to_tell": 2}, "mean_difference": 0.429, "mean_absolute_difference_as_percent_of_the_mean_size": 59.9, "mean_absolute_difference_in_changes_between_members_as_percent_of_their_mean_size": 38.8}}}, {"quantity": "the barrier, as the rise from the reactants to the highest of them, the top and the products, in eV", "methods_and_checks": ["Plane-wave PAW DFT. rev-vdW-DF2 made the structures and vibrations, from starts that learned potentials proposed, and r²SCAN+rVV10, optB88-vdW and RPBE are single points on those structures. optB88-vdW is close kin to rev-vdW-DF2, so their agreement shows little, and RPBE has no dispersion, so it binds large fragments too weakly. A star marks what is adsorbed. Each fragment is alone in its cell on a clean face, where a film that grows is crowded and rough. Energies are electronic, with no zero-point energy unless they say so. Against 15 barriers of small molecules on Ru, Rh, Ir and NiAl, derived from measurements (three are those of functionals that match molecular beams, one of them RPBE), the mean absolute error was 0.41 eV (46% of the mean size) in rev-vdW-DF2, 0.50 (55%) in r²SCAN+rVV10, 0.35 (39%) in optB88-vdW and 0.16 (18%) in RPBE. On average rev-vdW-DF2 put the 7 from the gas 0.56 eV (77%) too low, the 5 splittings on the surface 0.29 eV (31%) too low and the 3 recombinations 0.28 eV (22%) too high. In rev-vdW-DF2, 29 differences between them of over 0.2 eV (0.87 on average) were 58% off, and 86% had the right sign. So rev-vdW-DF2 missed our pass mark (0.2 eV and 25%, with differences under 50% off and 85% right in sign). RPBE met it. Trends between faces are barely tested. No measured case had a halogen, a precursor or a large ligand, or was on Mo or a silicide. In all 26 whole reactions that were checked against tabulated enthalpies (of metal halides, carbonyls and RuO₄), all four methods put the way from the gaseous precursor to the film too far uphill, by a mean 1.6 to 1.9 eV a molecule (47% to 57% of the mean size). Their spread doesn't show this error, and how it's shared among the steps is unknown."], "members": [{"member": "Cu(111)", "note": "On a rigid slab the saddle has no imaginary mode, so its lowest one is left out of the rates.", "rev-vdW-DF2": 2.05, "r²SCAN+rVV10": 2.02, "optB88-vdW": 2.04, "RPBE": 2.95}, {"member": "Ni(111)", "rev-vdW-DF2": 1.77, "r²SCAN+rVV10": 1.53, "optB88-vdW": 1.76, "RPBE": 2.72}, {"member": "NiAl(100)", "r²SCAN+rVV10": 1.31, "optB88-vdW": 0.93, "RPBE": 1.23}, {"member": "NiAl(110)", "rev-vdW-DF2": 1.75, "r²SCAN+rVV10": 2.07, "optB88-vdW": 1.71, "RPBE": 2.43}, {"member": "Ni₂Al₃(10-11)", "rev-vdW-DF2": 0.73, "r²SCAN+rVV10": 0.83, "optB88-vdW": 0.7, "RPBE": 0.73}, {"member": "η₂-CuAl(001)", "rev-vdW-DF2": 1.29, "r²SCAN+rVV10": 1.66, "optB88-vdW": 1.23, "RPBE": 1.23}, {"member": "θ-CuAl₂(001)", "note": "The reactants are still whole on both sides of this saddle, so it only changes how they're bound.", "rev-vdW-DF2": 1.05, "r²SCAN+rVV10": 1.08, "optB88-vdW": 1.06, "RPBE": 1.12}, {"member": "θ-CuAl₂(101)", "note": "On a rigid slab the saddle has no imaginary mode, so its lowest one is left out of the rates.", "rev-vdW-DF2": 1.07, "r²SCAN+rVV10": 1.21, "optB88-vdW": 1.04, "RPBE": 0.95}]}]}